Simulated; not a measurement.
{"material": "amorphous Zr₇₂Si₂₈ oxide", "nominal_atomic_percent": {"O": 66.67, "Si": 9.33, "Zr": 24.0}, "how_its_cells_were_made": "The learned potential PET-MAD-S 1.6 cooled 6 melts of about 100 atoms (starting temperature 3600 to 4200 K) at 80 to 93 K/ps, with its pressure corrected to DFT's, to 45% of their starting temperature, and then to 300 K in a few ps. VASP, in r²SCAN+rVV10 without spin, then relaxed each glass's atoms and volume at 0 K. Springs kept the hot anions from pairing. So fast a quench leaves more disorder than a real glass has, and the composition may really crystallise or unmix.", "cell": "Number 6 of 6. One cell's values scatter about the glass's.", "atoms_in_the_cell": {"O": 66, "Si": 9, "Zr": 24}, "structure": {"method": "A learned potential's quench, last relaxed in r²SCAN+rVV10 by our DFT code.", "cubic_cell_side_angstrom": 10.65, "positions_angstrom": {"O": [[1.54, 8.0, 4.64], [3.25, 0.06, 6.91], [2.18, 2.6, 3.64], [0.77, 0.53, 3.6], [5.94, 6.36, 2.74], [0.96, 6.76, 9.53], [8.34, 5.15, 4.69], [2.65, 8.76, 0.2], [0.98, 10.05, 5.99], [3.63, 8.45, 8.08], [4.39, 3.62, 2.53], [10.02, 3.52, 3.55], [7.57, 3.36, 9.13], [6.38, 1.69, 7.28], [9.0, 0.1, 7.11], [4.03, 7.42, 5.46], [8.76, 5.15, 1.94], [7.56, 10.15, 1.32], [9.1, 7.77, 7.73], [7.98, 5.25, 7.24], [1.4, 8.85, 2.3], [7.37, 0.78, 9.68], [9.61, 8.91, 2.25], [8.67, 2.84, 6.67], [0.67, 3.43, 0.97], [4.47, 1.57, 5.3], [10.5, 5.5, 7.24], [3.07, 5.03, 4.6], [2.16, 4.87, 2.33], [9.51, 8.65, 5.39], [7.69, 7.43, 1.14], [5.93, 7.59, 9.81], [3.64, 7.54, 2.58], [9.89, 1.97, 9.27], [5.22, 2.2, 9.49], [5.66, 9.71, 5.35], [2.54, 5.61, 7.75], [7.3, 8.66, 3.56], [5.41, 6.73, 7.67], [9.03, 1.57, 1.88], [0.59, 0.8, 0.63], [8.35, 0.7, 4.82], [6.23, 2.09, 1.24], [3.79, 5.69, 0.32], [8.57, 5.78, 9.89], [1.09, 7.7, 7.09], [6.66, 8.88, 7.75], [2.58, 2.77, 6.57], [5.07, 3.87, 7.08], [5.08, 9.92, 9.3], [5.19, 9.06, 1.34], [5.78, 5.42, 5.24], [10.41, 6.18, 3.93], [1.13, 9.62, 8.98], [0.09, 1.79, 5.87], [7.39, 7.4, 5.83], [9.62, 9.35, 10.08], [6.92, 2.96, 4.2], [3.71, 0.43, 0.68], [5.54, 0.42, 3.13], [2.97, 3.38, 10.58], [0.8, 6.63, 1.31], [2.68, 1.42, 8.91], [3.33, 10.14, 4.22], [6.4, 5.17, 0.54], [0.64, 4.17, 9.25]], "Si": [[3.05, 3.96, 3.36], [7.9, 5.82, 0.74], [6.73, 2.02, 8.84], [9.21, 1.41, 6.07], [1.12, 6.3, 7.96], [9.38, 4.97, 3.44], [5.24, 8.35, 8.48], [8.0, 8.75, 2.1], [4.81, 0.2, 4.55]], "Zr": [[4.06, 5.49, 6.45], [7.26, 1.57, 2.96], [1.21, 2.29, 9.96], [0.63, 8.41, 0.3], [1.78, 5.13, 0.21], [1.84, 6.74, 3.11], [5.75, 0.19, 0.39], [2.75, 8.83, 6.17], [5.14, 6.99, 1.06], [0.3, 2.17, 2.45], [3.04, 10.14, 9.34], [4.17, 1.97, 7.41], [10.43, 9.3, 7.59], [5.82, 7.27, 4.41], [9.2, 0.53, 0.04], [6.86, 3.86, 5.95], [7.59, 9.46, 5.97], [4.86, 3.63, 0.59], [3.33, 9.58, 2.05], [9.36, 3.95, 8.45], [9.32, 6.57, 5.84], [0.17, 9.35, 3.95], [7.39, 6.84, 8.34], [1.97, 1.31, 5.38]]}}, "density": {"method": "The volume that VASP's r²SCAN+rVV10 gave after the learned potential's quench.", "known_error": "It was 4% from the measured density (root mean square) in 45 oxide glasses and dense films.", "g_per_cm3": 4.81}, "thermal_conductivity": {"method": "Calculated by the harmonic theory of Allen and Feldman, in r²SCAN+rVV10 without spin, by our plane-wave PAW DFT code. That relaxed the cell's atoms again at its volume, to 0.003 eV/Å, and found its force constants by perturbation theory, at 500 eV and Γ. They were interpolated to 4×4×4 wavevectors, with the long-ranged forces of the Born charges. A mode's diffusivity sums its couplings to the others by the heat flux, and we gave that sum's delta function a Gaussian's standard deviation of 1.2 meV, which is four spacings of the lower half of the modes. The modes have Bose–Einstein statistics, and the structure is frozen at every temperature. Anharmonicity, the long free paths of sound waves, any electrons' heat and a film's interfaces are left out.", "known_error": "It usually reads low, and it failed its check on films. For about 55 bulk oxide glasses at room temperature, it gave a median 0.8 of the measured value, and 0.65 to 1.1 for eight in ten. About a quarter of those were measured as diffusivities, which we multiplied by our own heat capacities. For 19 oxide and nitride films the median was 0.8 too, but that range was 0.5 to 1.6, and it predicted the changes between one laboratory's films no better than assuming none. In–Zn and In–Ga–Zn oxides read 0.45 to 0.75, and no oxide of Hf or Zr could be checked. Other temperatures are nearly unchecked, and the cold values can be much lower still, as Si₃N₄'s was at 100 K.", "at_300_k_w_per_m_k": 0.916, "along_x_y_and_z_at_300_k_w_per_m_k": [0.931, 0.909, 0.908], "by_temperature_w_per_m_k": {"100 K": 0.437, "150 K": 0.62, "200 K": 0.753, "250 K": 0.848, "300 K": 0.916, "400 K": 1.0, "500 K": 1.05, "600 K": 1.09}}, "dielectric_response": {"method": "Perturbation theory in r²SCAN+rVV10 by our DFT code, on a shifted 2×2×2 mesh, with the ions' part from the harmonic modes at Γ. One soft mode can dominate that part in a cell.", "known_error": "These weren't themselves checked against measurements. In 356 oxide cells both constants were a median 2% above those of a method in VASP, whose static constant erred by about 25% against measured oxides. That one was 1.6 to 1.8 times too high for five of nine films with much La or Zr, and only 0.4 to 0.6 of the four highest measured constants, those of Nb₂O₅, SrTa₂O₆, LaLuO₃ and a bismuth borate.", "electronic_dielectric_constant": 4.12, "static_dielectric_constant": 17.7, "mean_born_charges_e": {"O": -2.32, "Si": 3.65, "Zr": 5.02}}, "run_times": ["r²SCAN+rVV10 relaxation, perturbation theory with a field and Allen–Feldman sums in our DFT code (99 atoms): 488 s on 16 vCPUs (AMD EPYC)."]}